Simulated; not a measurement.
{"formula": "CoAl3", "space_group": "C2/m", "property": "relaxed structure and formation energy", "method": {"name": "r²SCAN", "program": "dft", "known_error": "On alloys and other crystals with few anions or none in our tests, it missed measured formation enthalpies by 0.05 eV per atom and volumes by 1.5% on average. Its competing phases and elements may have used one too. Put on one zero, their energies agreed within 0.13 meV per atom in nine of ten, but about one magnetic run in fifty ended in another state."}, "notes": ["A learned potential took the relaxation's first steps, and DFT finished it. No distortion of lower symmetry was looked for, except any that an order of spins or orbitals brings, so the crystal may be unstable against one.", "The hull is built from a list of measured and predicted phases of these elements, in the same method. Most of those were relaxed by a learned potential and then loosely by DFT, which in a few left the potential's cell as it was.", "In our tests the cohesive energies of 22 transition metals missed by 0.4 eV per atom on average, and a compound carries its elements' errors in proportion.", "The states at the Fermi level are averaged over about 0.1 eV.", "A label such as Co1 counts that element's sites, in the structure's order.", "The formation energy is relative to ferromagnetic fcc Co (lower in r²SCAN than its usual form) and fcc Al.", "r²SCAN puts the magnetic metals Cr, Fe and Co too low in energy beside many of their compounds, so one that has been made can seem unstable, most of all where that element is among its competing phases. In our tests, the formation energies of CoSb, Co₂P, Zr₂Co, HfCo₂, FeGe, FeSi and Cr₃Si lay about 0.1 to 0.2 eV per atom above measured ones, but those of Pt's alloys with Cr or Fe (CrPt₃, FePt, FePt₃ and Fe₃Pt) lay about as far below."], "values": {"formation_energy_eV_per_atom": -0.364, "energy_above_hull_meV_per_atom": 1, "cohesive_energy_eV_per_atom": 4.24, "band_gap_eV": 0.0, "states_at_fermi_level_per_eV_per_atom": 0.24, "unenhanced_sommerfeld_coefficient_mJ_per_K2_per_mol_of_atoms": 0.56, "density_g_per_cm3": 4.07, "volume_Å3_per_atom": 14.25, "magnetic_order": "none", "dimensions_of_bonding": 3, "is_polar": false, "nearest_neighbours_Å": {"Co–Al": 2.31}, "neighbours": {"Co1": "10 Al at 2.31 to 2.96 Å and 1 Co at 2.85 Å", "Co2": "9 Al at 2.36 to 2.74 Å", "Al1": "2 Co at 2.31 Å (180° apart) and 8 Al (4 at 2.78 and 4 at 2.84 Å)", "Al2": "4 Co at 2.48 Å and 8 Al (4 at 2.67 and 4 at 2.82 Å)", "Al3": "3 Co (1 at 2.36, 1 at 2.42 and 1 at 2.43 Å) and 8 Al at 2.71 to 2.96 Å", "Al4": "4 Co (2 at 2.49, 1 at 2.54 and 1 at 2.96 Å) and 6 Al (3 at 2.64, 2 at 2.66 and 1 at 2.71 Å)", "Al5": "3 Co (2 at 2.36 and 1 at 2.74 Å) and 9 Al at 2.56 to 3.10 Å", "Al6": "3 Co (1 at 2.41 and 2 at 2.71 Å) and 10 Al at 2.67 to 3.10 Å", "Al7": "3 Co (1 at 2.38 and 2 at 2.49 Å) and 7 Al at 2.66 to 2.81 Å"}, "lowest_mixture_of_other_formulas": [{"formula": "Co2Al5", "space_group": "P6_3/mmc", "share_of_atoms": 0.656, "formation_energy_eV_per_atom": -0.408, "structure_is_from": "the Materials Project"}, {"formula": "Co2Al9", "space_group": "P2_1/c", "share_of_atoms": 0.344, "formation_energy_eV_per_atom": -0.283, "structure_is_from": "the Materials Project"}], "energy_above_that_mixture_meV_per_atom": 1}, "measured": ["Measured on CoAl3 (phase not stated): formation enthalpy -36.4 kcal/mol, or -0.395 eV/atom (298 K).", "Measured on CoAl3 (phase not stated): formation enthalpy -36.4 kcal/mol (298 K)."], "structure": {"cell": {"a": 16.84, "b": 4.053, "c": 7.431, "beta": 115.94}, "sites": [["Co", "4i", 0.012, 0, 0.3219], ["Co", "4i", 0.2835, 0, 0.7773], ["Al", "2a", 0, 0, 0], ["Al", "2d", 0, 0.5, 0.5], ["Al", "4i", 0.1285, 0, 0.6616], ["Al", "4i", 0.2, 0, 0.3986], ["Al", "4i", 0.2439, 0, 0.0982], ["Al", "4i", 0.4088, 0, 0.1017], ["Al", "4i", 0.414, 0, 0.7288]], "relaxed_in": "r²SCAN", "before_relaxation": {"source": "a calculated one from the Alexandria database", "space_group": "C2/m", "cell": {"a": 16.965, "b": 4.093, "c": 7.481, "beta": 115.99}, "sites": [["Co", "4i", 0.0113, 0, 0.3204], ["Co", "4i", 0.2833, 0, 0.7775], ["Al", "2a", 0, 0, 0], ["Al", "2d", 0, 0.5, 0.5], ["Al", "4i", 0.1282, 0, 0.6601], ["Al", "4i", 0.2002, 0, 0.3975], ["Al", "4i", 0.2434, 0, 0.0974], ["Al", "4i", 0.4093, 0, 0.1012], ["Al", "4i", 0.4136, 0, 0.7262]]}}, "notes_on_the_results": {"notes": ["Another structure of this formula, one built by analogy with a form of IrAl₃, in space group P6_3/mmc, lies 3 meV per atom below the crystal, which counts as a tie, and its volume is about 4% smaller.", "No lower state came from starting with parallel or opposed spins.", "Its electrons could fill whole bands, but these overlap the next by at least 1.69 eV."]}, "run_times": {"relaxation_and_ground_state": ["The learned potential PET-OMat, first guess at the structure, which DFT may not use (16 atoms): 10 s on 4 vCPUs (AMD EPYC).", "r²SCAN single point, 9 runs: from 5 s (16 atoms, 200 k-points, light settings) to 62 s (32 atoms, 120 k-points, spin-polarised, light settings) on 16 vCPUs, summing to 2.5 min.", "r²SCAN single point, 6 runs (16 atoms, light settings): from 9 s (135 k-points) to 30 s (135 k-points, spin-polarised) on 4 vCPUs (Intel Xeon), summing to 2.1 min.", "r²SCAN relaxation (16 atoms, 160 k-points, 5 steps): 12 s on 16 vCPUs (AMD EPYC).", "r²SCAN single point with band energies (16 atoms, 192 k-points, bands at 282 k-points): 10 s on 16 vCPUs (AMD EPYC).", "Together these used 54 vCPU-minutes."]}}